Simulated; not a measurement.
{"series": "Core levels after adsorption of substituted benzenes on bare α-Al₂O₃(0001)", "what_changes": "the substituent", "about": "These values are gathered from the members' own records, and the series may have further members that aren't given here. A pair of members is compared in the methods that have both. The methods disagree on it if two put it in opposite orders, each by more than any stated margin, and it's otherwise too close to tell if one is within that margin. Signs are counted likewise. A percentage is null where the mean size is within the margin. Agreement between methods doesn't show that they're right.", "quantities": [{"quantity": "C 1s binding energy from the clean face's vacuum level, in eV", "methods_and_checks": ["Plane-wave PAW DFT in VASP 6.6.1, as the difference of total energies with and without a core hole, corrected on a surface for the hole's periodic images. Each functional takes the same structure, which r²SCAN+rVV10 in our DFT code relaxed, mostly from a learned potential's proposal. Each element's binding energies are tied to one measured line, so the functionals' agreement on their size shows little, and it's their changes between members that test them. The runs have a frozen core, and on our test molecules r²SCAN's 2p shifts of Al, Si, P and S were on average 6 to 7% larger than all-electron PySCF's, by up to 0.6 eV, and some metals' were off by as large a share or more. A small shift whose initial- and final-state parts nearly cancel can be off by a larger one. A member with unlike atoms of an element gives the sort that its note names. Unless the quantity names an element, that atom can be of another element from one member to the next, as the one that binds comes first. Outside metals each face has its own zero, its vacuum level, so a change of binding energy between faces includes that of their potentials, and spectra wouldn't show it as it stands. Members can differ in their site and coverage, and their own records have the known errors."], "members": [{"member": "C6H6", "note": "1s of C in C6H6, bonded to H and 2 C, and to Al of the surface", "r²SCAN": 290.57, "HSE06": 290.62, "PBEsol": 290.62}, {"member": "aniline", "note": "1s of C in aniline, bonded to 2 C and N", "r²SCAN": 291.95, "HSE06": 292.06, "PBEsol": 291.95}], "agreement": {"margin": 0.1, "all methods": {"on_each_member's_sign": {"agree": 2, "disagree": 0}, "on_each_pair's_order": {"agree": 1, "disagree": 0}}, "HSE06 against r²SCAN": {"on_each_member's_sign": {"agree": 2, "disagree": 0}, "on_each_pair's_order": {"agree": 1, "disagree": 0}, "mean_difference": 0.08, "mean_absolute_difference_as_percent_of_the_mean_size": 0.0, "mean_absolute_difference_in_changes_between_members_as_percent_of_their_mean_size": 4.3}, "PBEsol against r²SCAN": {"on_each_member's_sign": {"agree": 2, "disagree": 0}, "on_each_pair's_order": {"agree": 1, "disagree": 0}, "mean_difference": 0.025, "mean_absolute_difference_as_percent_of_the_mean_size": 0.0, "mean_absolute_difference_in_changes_between_members_as_percent_of_their_mean_size": 3.6}}}, {"quantity": "shift of the named atom's line from the free molecule's, in eV", "methods_and_checks": ["Plane-wave PAW DFT in VASP 6.6.1, as the difference of total energies with and without a core hole, corrected on a surface for the hole's periodic images. Each functional takes the same structure, which r²SCAN+rVV10 in our DFT code relaxed, mostly from a learned potential's proposal. Each element's binding energies are tied to one measured line, so the functionals' agreement on their size shows little, and it's their changes between members that test them. The runs have a frozen core, and on our test molecules r²SCAN's 2p shifts of Al, Si, P and S were on average 6 to 7% larger than all-electron PySCF's, by up to 0.6 eV, and some metals' were off by as large a share or more. A small shift whose initial- and final-state parts nearly cancel can be off by a larger one. A member with unlike atoms of an element gives the sort that its note names. Unless the quantity names an element, that atom can be of another element from one member to the next, as the one that binds comes first. Outside metals each face has its own zero, its vacuum level, so a change of binding energy between faces includes that of their potentials, and spectra wouldn't show it as it stands. Members can differ in their site and coverage, and their own records have the known errors."], "members": [{"member": "C6H6", "note": "1s of C in C6H6, bonded to H and 2 C, and to Al of the surface; counted from free C6H6's C bonded to H and 2 C", "r²SCAN": 0.25, "HSE06": 0.26, "PBEsol": 0.21}, {"member": "aniline", "note": "1s of N in aniline, bonded to 2 H and C, and to Al of the surface; counted from free aniline's N bonded to 2 H and C", "r²SCAN": 1.7, "HSE06": 1.75, "PBEsol": 1.64}], "agreement": {"margin": 0.1, "all methods": {"on_each_member's_sign": {"agree": 2, "disagree": 0}, "on_each_pair's_order": {"agree": 1, "disagree": 0}}, "HSE06 against r²SCAN": {"on_each_member's_sign": {"agree": 2, "disagree": 0}, "on_each_pair's_order": {"agree": 1, "disagree": 0}, "mean_difference": 0.03, "mean_absolute_difference_as_percent_of_the_mean_size": 3.1, "mean_absolute_difference_in_changes_between_members_as_percent_of_their_mean_size": 2.8}, "PBEsol against r²SCAN": {"on_each_member's_sign": {"agree": 2, "disagree": 0}, "on_each_pair's_order": {"agree": 1, "disagree": 0}, "mean_difference": -0.05, "mean_absolute_difference_as_percent_of_the_mean_size": 5.1, "mean_absolute_difference_in_changes_between_members_as_percent_of_their_mean_size": 1.4}}}, {"quantity": "shift from the substrate's own line, of a surface atom that the species has changed, in eV", "methods_and_checks": ["Plane-wave PAW DFT in VASP 6.6.1, as the difference of total energies with and without a core hole, corrected on a surface for the hole's periodic images. Each functional takes the same structure, which r²SCAN+rVV10 in our DFT code relaxed, mostly from a learned potential's proposal. Each element's binding energies are tied to one measured line, so the functionals' agreement on their size shows little, and it's their changes between members that test them. The runs have a frozen core, and on our test molecules r²SCAN's 2p shifts of Al, Si, P and S were on average 6 to 7% larger than all-electron PySCF's, by up to 0.6 eV, and some metals' were off by as large a share or more. A small shift whose initial- and final-state parts nearly cancel can be off by a larger one. A member with unlike atoms of an element gives the sort that its note names. Unless the quantity names an element, that atom can be of another element from one member to the next, as the one that binds comes first. Outside metals each face has its own zero, its vacuum level, so a change of binding energy between faces includes that of their potentials, and spectra wouldn't show it as it stands. Members can differ in their site and coverage, and their own records have the known errors."], "members": [{"member": "C6H6", "note": "2p3/2 of surface Al bonded to 3 O, and to C of the species", "r²SCAN": -0.14, "HSE06": -0.09, "PBEsol": -0.03}, {"member": "aniline", "note": "2p3/2 of surface Al bonded to 3 O, and to N of the species", "r²SCAN": -0.26, "HSE06": -0.21, "PBEsol": -0.15}], "agreement": {"margin": 0.1, "all methods": {"on_each_member's_sign": {"agree": 1, "disagree": 0, "too_close_to_tell": 1}, "on_each_pair's_order": {"agree": 1, "disagree": 0}}, "HSE06 against r²SCAN": {"on_each_member's_sign": {"agree": 1, "disagree": 0, "too_close_to_tell": 1}, "on_each_pair's_order": {"agree": 1, "disagree": 0}, "mean_difference": 0.05, "mean_absolute_difference_as_percent_of_the_mean_size": 25.0, "mean_absolute_difference_in_changes_between_members_as_percent_of_their_mean_size": 0.0}, "PBEsol against r²SCAN": {"on_each_member's_sign": {"agree": 1, "disagree": 0, "too_close_to_tell": 1}, "on_each_pair's_order": {"agree": 1, "disagree": 0}, "mean_difference": 0.11, "mean_absolute_difference_as_percent_of_the_mean_size": 55.0, "mean_absolute_difference_in_changes_between_members_as_percent_of_their_mean_size": 0.0}}}]}